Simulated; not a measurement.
{"material": "amorphous SiO₂/largely crystalline HfO₂ with an oxide layer of 50% Sr and 50% Ti", "family": "dipole layers between amorphous silica and largely crystalline hafnia", "design": {"dopant": "Sr", "codopant": "Ti", "share": 50}, "added_cations_1e14_per_cm2": {"Sr": 3.63, "Ti": 3.63}, "method": "Learned potentials made this structure. NEP89 quenched the two films, and PET-MAD relaxed them, and then, with every mass set to 25 u, melted the middle of the stack at 5000 K, held it at 3200 K for 4.5 ps, cooled it to 1400 K in 9 ps and then to 100 K, and relaxed it. r²SCAN at 500 eV (PAW, Γ point, dipole correction) then relaxed it for up to 12 steps, towards 0.12 eV/Å. Atoms tagged 0 stayed where the potentials put them, and those tagged 2 moved as one body. The undoped stacks' and crystalline oxides' values were calculated beforehand in the DFT code, with the same PAW files. A threshold shift is the vacuum step of a blank, which is the same stack with a layer of HfO₂, less this stack's.", "check_against_measurements": "This method missed its check: for six elements, differences between mean shifts were 0.32 V off, where 0.25 was allowed and predicting no change gives 0.44. That supports a large change's direction, and not its size. The other quantities are unchecked. Measured with Sr alone, in other stacks: the most negative of five caps of unknown dose (Kirsch et al., Applied Physics Letters, 2008), whose shifts were 0.25 to 0.6 V in size (Sivasubramani et al., VLSI Symposium 2007). Measured with Ti alone, in other stacks: about +0.25 V for 1 nm of its oxide (Maeng et al., Applied Physics Letters 96, 082905, 2010).", "limits": "There is no silicon channel, gate metal or fixed charge, and the layer was put at the interface by hand. The potentials have no explicit long-range electrostatics. PET-MAD's energies favour large dipoles more than r²SCAN's do, so it probably exaggerates differences between layers. The slab's free faces can set its gap. The melt's height is fixed by an assumed volume for each oxide, which the added thickness mostly repeats.", "note": "This is one small glass. Its step scatters from glass to glass by 0.6 to 1.2 V, depending on the layer, so only the mean of many is a prediction. A state's shares are as the DFT code divides it among the atoms, and another division would give other shares.", "zero_of_the_shifts": "The blank only adds HfO₂ to HfO₂, which should shift nothing, yet its vacuum step lies 0.26 ± 0.05 V from that of the stack with no layer, for an unknown cause. So the zero of these shifts is unsure by about that much, and those from the blank were mostly more negative than the measured ones.", "threshold_shift_of_all_cells_V": {"mean": -0.597, "standard_error": 0.075, "cells": 128, "mean_from_the_stack_with_no_layer": -0.332}, "r2SCAN": {"vacuum_step_hafnia_less_silica_eV": 0.158, "slab_gap_eV": 3.033, "highest_filled_state_shares": {"Si": 0.0, "O": 0.95, "Hf": 0.05, "Ti": 0.0, "Sr": 0.0}, "lowest_empty_state_shares": {"Si": 0.01, "O": 0.23, "Hf": 0.02, "Ti": 0.74, "Sr": 0.01}, "threshold_shift_V": -0.554, "largest_force_left_eV_per_angstrom": 0.053, "dopants": {"Sr": {"effective_coordination_number": 5.02, "oxygen_bond_angstrom": 2.494, "share_of_its_oxygens_on_Si": 0.45, "share_of_its_oxygens_on_Hf": 0.55}, "Ti": {"effective_coordination_number": 4.24, "oxygen_bond_angstrom": 1.875, "share_of_its_oxygens_on_Si": 0.41, "share_of_its_oxygens_on_Hf": 0.53}}, "Si_O_Si_bridges": 41, "oxygens_on_one_Si": 14, "O_O_bonds": 0}, "structure_from_the_learned_potentials": {"cell_angstrom": [10.5, 10.5, 30.0], "elements": "Si O O Si Si Si Si O O Si Si O Si O O O O O O Si O O Si O O O O Si O Si O Si O O O O O O Si O O O Si O Si O Si Si O Si O Si Si O O Si O O O O O O O Si O Si O O O O O O O O O O Hf O O O O O O Hf Hf O Hf Hf Hf Hf O Hf O O Hf Hf Hf O O O O O O Hf Hf O O O O O O O Hf O O Hf O O O O O Hf O Hf O O O O O O O Hf O Hf O Hf Hf O O O Hf O Hf Hf Ti Sr Sr O Sr O Sr O O O O O Ti O O Ti O Ti O O", "tags": "11100111110010101000110110011010100010101011100001110010100110110111010111121121121111111211121121112122112111212211122121112212122112112111221111111111111111111111", "positions_angstrom": [[10.4, 7.96, 14.879], [4.462, 4.784, 10.55], [3.737, 5.404, 13.083], [3.596, 3.694, 6.625], [5.059, 10.08, 8.445], [7.684, 2.67, 12.328], [3.629, 5.796, 11.524], [9.588, 9.828, 12.219], [8.848, 8.352, 15.049], [10.111, 8.184, 11.948], [6.963, 6.134, 8.213], [6.933, 4.547, 8.503], [0.276, 10.264, 11.047], [4.485, 0.013, 5.235], [1.346, 0.81, 11.542], [4.47, 0.942, 7.749], [0.156, 7.595, 13.306], [0.477, 1.61, 7.892], [4.698, 9.013, 7.297], [1.615, 8.083, 7.084], [3.444, 1.595, 13.082], [10.461, 5.999, 9.277], [4.222, 6.594, 6.578], [10.34, 4.464, 11.203], [7.707, 3.432, 10.897], [10.227, 4.294, 7.234], [6.672, 10.283, 8.612], [4.828, 8.832, 11.29], [5.35, 2.757, 15.961], [5.058, 1.201, 6.232], [9.315, 2.578, 12.707], [3.952, 9.093, 5.834], [9.991, 0.127, 9.72], [4.401, 7.62, 5.297], [2.312, 8.982, 5.875], [0.42, 6.954, 7.012], [4.223, 7.318, 11.282], [8.428, 6.353, 7.51], [4.253, 3.398, 9.74], [5.656, 6.439, 7.32], [0.824, 8.721, 11.003], [4.059, 3.789, 8.173], [2.456, 1.961, 11.926], [3.147, 2.504, 10.56], [7.102, 3.202, 9.411], [4.502, 2.638, 5.781], [7.608, 0.792, 7.713], [0.862, 3.185, 7.709], [8.03, 2.126, 8.584], [7.29, 7.223, 11.069], [2.103, 5.734, 10.897], [0.902, 5.0, 10.12], [9.959, 5.845, 7.751], [2.048, 3.235, 6.609], [8.896, 7.532, 11.189], [10.395, 0.1, 8.146], [6.912, 7.061, 9.513], [1.39, 3.783, 9.136], [3.802, 5.15, 5.977], [4.491, 9.621, 9.898], [4.317, 9.578, 12.613], [8.996, 0.065, 7.284], [1.413, 3.052, 12.72], [4.924, 1.255, 16.53], [0.916, 9.347, 7.885], [10.435, 3.793, 12.635], [5.642, 2.562, 9.719], [7.172, 1.116, 12.116], [6.688, 1.162, 6.397], [10.228, 4.754, 13.878], [2.917, 7.122, 7.493], [6.852, 3.329, 13.551], [1.407, 0.835, 20.649], [2.697, 10.062, 18.161], [6.574, 8.338, 20.591], [6.796, 0.295, 24.765], [8.272, 4.187, 19.185], [5.961, 0.128, 15.984], [8.726, 6.071, 23.125], [1.492, 3.435, 20.057], [4.909, 1.429, 18.145], [9.99, 4.031, 22.384], [4.089, 8.378, 15.112], [7.962, 8.84, 19.255], [10.052, 4.77, 15.894], [6.496, 3.256, 19.993], [9.253, 1.199, 18.576], [5.292, 6.67, 20.173], [0.234, 2.391, 21.451], [5.323, 5.871, 23.635], [7.046, 3.818, 17.55], [5.716, 2.234, 21.772], [1.054, 3.414, 15.905], [3.636, 9.463, 23.593], [2.852, 8.587, 19.644], [10.4, 5.982, 21.834], [7.662, 7.649, 22.419], [4.013, 2.373, 20.577], [0.349, 6.665, 15.7], [3.616, 10.255, 20.608], [6.708, 4.873, 24.609], [5.154, 5.446, 17.249], [0.428, 7.572, 22.889], [5.556, 9.914, 23.575], [1.195, 3.412, 18.022], [3.732, 7.563, 21.293], [7.47, 2.738, 22.675], [6.281, 6.121, 21.9], [4.19, 4.937, 19.888], [9.394, 10.2, 19.979], [2.048, 2.534, 22.51], [7.594, 0.027, 18.181], [2.8, 0.606, 22.337], [6.121, 7.942, 23.745], [0.855, 9.239, 15.352], [0.042, 6.799, 18.625], [1.03, 7.827, 20.328], [6.441, 0.327, 21.958], [4.682, 4.158, 22.612], [4.273, 7.632, 18.72], [3.569, 6.603, 24.137], [3.015, 4.101, 21.48], [3.14, 3.057, 17.93], [0.832, 9.692, 17.299], [8.604, 9.329, 23.036], [9.948, 0.863, 22.48], [6.976, 5.912, 19.194], [8.96, 2.458, 24.714], [9.068, 7.738, 20.855], [1.896, 5.697, 22.102], [4.516, 1.349, 23.161], [7.793, 9.715, 16.147], [7.105, 7.994, 17.353], [8.238, 0.987, 23.596], [9.831, 5.38, 19.957], [10.259, 9.363, 21.755], [8.362, 4.114, 23.81], [9.102, 2.488, 20.16], [0.865, 1.24, 18.14], [9.565, 0.276, 16.685], [2.519, 7.73, 22.893], [1.514, 9.661, 22.641], [5.12, 3.638, 18.477], [2.902, 1.234, 19.241], [4.591, 9.879, 14.471], [5.715, 6.743, 13.877], [3.294, 3.36, 14.571], [6.893, 6.102, 12.063], [3.153, 6.731, 16.67], [7.181, 5.477, 15.444], [10.444, 1.412, 14.695], [8.268, 0.431, 14.442], [1.099, 5.352, 17.699], [8.734, 3.173, 15.486], [6.514, 8.689, 11.453], [6.457, 9.205, 14.091], [7.05, 3.633, 15.415], [9.619, 3.217, 17.885], [3.645, 0.751, 15.649], [7.646, 10.13, 13.019], [9.675, 8.515, 17.984], [6.938, 6.102, 17.262], [8.917, 5.741, 17.522], [1.633, 7.929, 17.928]]}, "structure_after_r2SCAN": {"cell_angstrom": [10.5, 10.5, 30.0], "elements": "Si O O Si Si Si Si O O Si Si O Si O O O O O O Si O O Si O O O O Si O Si O Si O O O O O O Si O O O Si O Si O Si Si O Si O Si Si O O Si O O O O O O O Si O Si O O O O O O O O O O Hf O O O O O O Hf Hf O Hf Hf Hf Hf O Hf O O Hf Hf Hf O O O O O O Hf Hf O O O O O O O Hf O O Hf O O O O O Hf O Hf O O O O O O O Hf O Hf O Hf Hf O O O Hf O Hf Hf Ti Sr Sr O Sr O Sr O O O O O Ti O O Ti O Ti O O", "tags": "11100111110010101000110110011010100010101011100001110010100110110111010111121121121111111211121121112122112111212211122121112212122112112111221111111111111111111111", "positions_angstrom": [[10.714, 7.717, 14.781], [4.446, 4.709, 10.564], [3.823, 5.345, 13.077], [3.596, 3.694, 6.625], [5.059, 10.08, 8.445], [7.778, 2.539, 12.305], [3.655, 5.759, 11.529], [9.796, 9.717, 12.241], [9.174, 8.157, 14.965], [10.254, 8.06, 11.907], [6.963, 6.134, 8.213], [6.933, 4.547, 8.503], [0.389, 10.153, 10.992], [4.485, 0.013, 5.235], [1.52, 0.626, 11.49], [4.47, 0.942, 7.749], [0.425, 7.414, 13.182], [0.477, 1.61, 7.892], [4.698, 9.013, 7.297], [1.615, 8.083, 7.084], [3.63, 1.579, 12.898], [10.464, 5.989, 9.282], [4.222, 6.594, 6.578], [10.36, 4.43, 11.203], [7.737, 3.35, 10.9], [10.227, 4.294, 7.234], [6.672, 10.283, 8.612], [4.88, 8.77, 11.288], [5.63, 2.466, 15.913], [5.058, 1.201, 6.232], [9.416, 2.436, 12.628], [3.952, 9.093, 5.834], [10.035, 0.111, 9.733], [4.401, 7.62, 5.297], [2.312, 8.982, 5.875], [0.42, 6.954, 7.012], [4.242, 7.272, 11.23], [8.428, 6.353, 7.51], [4.264, 3.353, 9.713], [5.656, 6.439, 7.32], [0.87, 8.594, 10.847], [4.059, 3.789, 8.173], [2.552, 1.869, 11.813], [3.141, 2.398, 10.401], [7.112, 3.197, 9.416], [4.502, 2.638, 5.781], [7.608, 0.792, 7.713], [0.862, 3.185, 7.709], [8.03, 2.126, 8.584], [7.328, 7.189, 11.038], [2.116, 5.71, 10.917], [0.912, 4.989, 10.126], [9.959, 5.845, 7.751], [2.048, 3.235, 6.609], [8.924, 7.498, 11.277], [10.395, 0.1, 8.146], [6.97, 7.097, 9.475], [1.39, 3.783, 9.136], [3.802, 5.15, 5.977], [4.519, 9.605, 9.914], [4.447, 9.461, 12.676], [8.996, 0.065, 7.284], [1.487, 2.911, 12.602], [5.206, 0.974, 16.477], [0.916, 9.347, 7.885], [10.521, 3.662, 12.582], [5.661, 2.538, 9.697], [7.286, 0.977, 12.118], [6.688, 1.162, 6.397], [10.355, 4.582, 13.855], [2.917, 7.122, 7.493], [6.98, 3.205, 13.544], [1.714, 0.556, 20.587], [2.988, 9.802, 18.088], [6.88, 8.072, 20.521], [7.123, 0.021, 24.694], [8.586, 3.923, 19.12], [6.232, -0.183, 15.973], [9.053, 5.798, 23.053], [1.824, 3.139, 19.966], [5.187, 1.148, 18.09], [10.317, 3.757, 22.312], [4.4, 8.023, 15.121], [8.27, 8.602, 19.206], [10.302, 4.528, 15.859], [6.819, 2.99, 19.919], [9.578, 0.936, 18.502], [5.598, 6.422, 20.124], [0.558, 2.124, 21.385], [5.651, 5.598, 23.563], [7.346, 3.552, 17.48], [6.045, 1.966, 21.701], [1.324, 3.173, 15.806], [3.964, 9.189, 23.521], [3.158, 8.312, 19.548], [10.731, 5.711, 21.771], [7.99, 7.376, 22.347], [4.336, 2.102, 20.508], [0.633, 6.417, 15.612], [3.925, 9.982, 20.52], [7.035, 4.599, 24.537], [5.455, 5.159, 17.136], [0.755, 7.298, 22.817], [5.883, 9.64, 23.503], [1.505, 3.137, 17.926], [4.045, 7.306, 21.214], [7.797, 2.464, 22.604], [6.599, 5.85, 21.821], [4.51, 4.673, 19.821], [9.72, 9.945, 19.913], [2.375, 2.261, 22.438], [7.919, -0.216, 18.113], [3.127, 0.332, 22.266], [6.449, 7.668, 23.673], [1.188, 8.972, 15.259], [0.335, 6.547, 18.568], [1.352, 7.509, 20.251], [6.769, 0.053, 21.886], [5.009, 3.884, 22.54], [4.575, 7.352, 18.64], [3.897, 6.329, 24.065], [3.342, 3.825, 21.418], [3.453, 2.822, 17.83], [1.143, 9.43, 17.201], [8.932, 9.055, 22.965], [10.276, 0.589, 22.408], [7.252, 5.638, 19.117], [9.288, 2.185, 24.643], [9.38, 7.487, 20.771], [2.224, 5.424, 22.031], [4.844, 1.075, 23.09], [8.105, 9.451, 16.109], [7.409, 7.754, 17.302], [8.565, 0.713, 23.524], [10.12, 5.115, 19.902], [10.585, 9.104, 21.696], [8.69, 3.84, 23.738], [9.435, 2.221, 20.079], [1.173, 0.987, 18.066], [9.889, 0.013, 16.595], [2.847, 7.456, 22.821], [1.842, 9.388, 22.569], [5.42, 3.379, 18.414], [3.203, 0.973, 19.183], [4.871, 9.547, 14.51], [5.96, 6.404, 13.894], [3.585, 3.169, 14.496], [6.912, 5.988, 11.922], [3.403, 6.389, 16.605], [7.546, 5.234, 15.418], [10.672, 1.19, 14.582], [8.445, 0.25, 14.423], [1.366, 5.085, 17.637], [8.998, 2.896, 15.42], [6.554, 8.632, 11.41], [6.721, 8.925, 14.034], [7.329, 3.392, 15.426], [9.92, 2.976, 17.8], [3.94, 0.466, 15.566], [7.818, 9.982, 12.99], [9.969, 8.262, 17.913], [7.232, 5.869, 17.216], [9.207, 5.505, 17.483], [1.924, 7.664, 17.843]]}, "run_times": ["melt and quench of 2 cells with the learned potential PET-MAD, 64 runs (164 atoms): 2,207 to 5,026 s each on 4 vCPUs (AMD EPYC, Intel Xeon).", "r²SCAN relaxation, 128 runs (164 atoms): 118 to 1,129 s each on 16 vCPUs (AMD EPYC, Intel Xeon).", "HSE06 single point, 4 runs (164 atoms): 443 to 894 s each on 16 vCPUs (AMD EPYC, Intel Xeon)."]}